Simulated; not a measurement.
{"formula": "BaReO4", "space_group": "I4_1/a", "property": "orbital make-up of the electronic states", "method": {"name": "r²SCAN, with Löwdin's projections of the states", "program": "our DFT code", "known_error": "In our tests on 61 crystals, our DFT code and VASP agreed within 0.05 eV on a centre and 1 point on a share nine times in ten, but another choice of orbitals often changes a share by 10 to 60% of itself, and typically moves a centre by 0.1 eV, or by 0.3 for an early metal's d and 0.7 for a metal's p."}, "notes": ["Our DFT code projects the states on free atoms' orbitals, made orthogonal by Löwdin's method, and our own script averages over energy, so counts and shares are approximate.", "A shell's centre is the mean energy of the middle 80% of its filled states, over all its element's atoms, and its marks are the means around their 10% and 90% points. Its count includes its share of the bonds, so a formally empty shell has one too.", "What a shell has below the lowest energy that is counted, as in the 2s bands of N, O and F, is left out, so its count can be short.", "Energies are from the valence-band top, and states are counted down to −12 eV, or −17 for Ba 5p. A shell may have gaps between its marks, so its centre is a mean and needn't be a level. Weight in a distant band can pull a mark far out, and the centre too.", "The shares of the highest filled and the lowest empty state are means over any states that are degenerate with them. Those within 0.3 eV can differ, since a flatter band nearby can outweigh that state.", "The rest of the states lies in shells that aren't named, such as most elements' outer s, or in no orbital, as between the atoms. Most metals' empty p shells aren't projected on, so their neighbours' counts and shares take in part of that weight.", "The empty d shell of Ba is projected on for the shares, and not for the counts.", "The d shell of Ba is wide enough to take in part of the neighbours' states, so its weight in the filled states can be too high.", "These states are calculated without spin–orbit coupling, which would split Ba 5p and Re 5d.", "The remaining notes are on the crystal's structure and ground state.", "The magnetic orders were compared without spin–orbit coupling, which is strong on Re, and can change which is lowest.", "r²SCAN can choose the wrong magnetic order, or give one to a crystal that really has none."], "caution": "The crystal's structure or ground state is in some doubt; see the notes after the results.", "values": {"filled_shells": {"Ba 5p": {"electrons_per_atom": 5.9, "centre_eV": -12.95, "lower_mark_eV": -13.1, "upper_mark_eV": -11.8}, "Re 5d": {"electrons_per_atom": 4.1, "centre_eV": -6.72, "lower_mark_eV": -7.5, "upper_mark_eV": -2.2}, "O 2p": {"electrons_per_atom": 4.8, "centre_eV": -5.14, "lower_mark_eV": -7.2, "upper_mark_eV": -3.6}}, "shares_within_0.3_eV_of_the_valence_band_top_percent": {"Re 5d": 48, "O 2p": 41, "Ba 5d": 4, "the rest": 7}, "shares_within_0.3_eV_of_the_conduction_band_bottom_percent": {"Re 5d": 52, "O 2p": 35, "Ba 5d": 9, "the rest": 4}, "shares_of_the_highest_filled_state_percent": {"Re 5d": 46, "O 2p": 44, "Ba 5d": 2, "the rest": 7}, "shares_of_the_lowest_empty_state_percent": {"Re 5d": 53, "O 2p": 30, "Ba 5d": 14, "the rest": 3}}, "structure": {"origin_choice": 2, "cell": {"a": 5.698, "c": 12.553}, "sites": [["Ba", "4a", 0, 0.25, 0.125], ["Re", "4b", 0, 0.25, 0.625], ["O", "16f", 0.1198, 0.0031, 0.693]], "relaxed_in": "r²SCAN", "starting_structure": "a calculated one, made by putting other elements into a structure from the Materials Project or the Crystallography Open Database and relaxing it with the learned potential PET-OMat"}, "ground_state": {"method": "r²SCAN", "program": "our DFT code", "energy_above_hull_meV_per_atom": 21, "magnetic_order": "antiferromagnetic"}, "notes_on_the_results": {"notes": ["The highest energy at which Ba 5p holds most of the states is −12.81 eV, and the next band begins 5.00 eV above that.", "The remaining notes are on the crystal's structure and ground state.", "Without a U, the gap in r²SCAN of a compound with moments on an open d shell can be several times too narrow."]}, "run_times": {"this_property": ["Our DFT code, r²SCAN single point with density of states, 2 runs (24 atoms, 90 k-points, 594-point k-mesh for the density of states, spin-polarised): 2.6 to 6.3 min each on 16 vCPUs.", "Of these, the runs added for the analysis of the shells (methods run: r²SCAN) used 1.7 vCPU-hours.", "Of these, the runs added for the analysis of the band edges (methods run: r²SCAN) used 42 vCPU-minutes.", "A calculation may also rest on runs that weren't added for it."]}}